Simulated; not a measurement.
{"formula": "Y3ScRu8", "space_group": "R3m", "property": "magnetic moments under pressure", "method": {"name": "r²SCAN, from cells of slightly less and more volume with the shape and atoms relaxed, at 0 K", "program": "dft", "known_error": "In our tests of r²SCAN on three strongly magnetic metals, the net moment's fall with pressure was within 12% of the measured one in two of them, but three times too small in YFe₂, and in 29 crystals whose d ln m/d ln V was 1 or more, another meta-GGA found no magnetic order in half, and typically differed by a factor of two in the rest."}, "caution": "The crystal's structure or ground state is in some doubt; see the notes after the results.", "values": {"log_moment_slope_with_log_volume": null, "hydrostatic_bulk_modulus_GPa": null}, "structure": {"cell": {"a": 5.275, "c": 25.841}, "sites": [["Y", "3a", 0, 0, 0], ["Y", "3a", 0, 0, 0.1258], ["Y", "3a", 0, 0, 0.5014], ["Sc", "3a", 0, 0, 0.6254], ["Ru", "3a", 0, 0, 0.3137], ["Ru", "3a", 0, 0, 0.8139], ["Ru", "9b", 0.1657, 0.8343, 0.8983], ["Ru", "9b", 0.1695, 0.8305, 0.3948]], "relaxed_in": "r²SCAN", "starting_structure": "a calculated one from the Alexandria database"}, "ground_state": {"method": "r²SCAN", "program": "dft", "energy_above_hull_meV_per_atom": 37, "magnetic_order": "ferromagnetic", "kind_of_order_is_decided_in_this_method": false}, "notes_on_the_results": {"notes": ["The moments end in another state, even with no strain, so the numbers that follow may be far off, and don't count as results. With 2% less and more volume (steps of 0.02 in ln V), and the shape and atoms relaxed, in the same magnetic order, the pressure changes by +3.71 and −3.33 GPa, which is a bulk modulus of 176 GPa. Each 1% of volume changes a by 0.34% and c by 0.32%. The integral of the spin density's size, which is 0.20 μB per atom, changes by −9.56% when squeezed and by +15.40% when stretched, so d ln m/d ln V is 6.24. The net moment changes by −0.107 and +0.155 μB per formula unit.", "The remaining notes are on the crystal's structure and ground state.", "The magnetic order is undecided, since the lowest states are too close to rank with confidence. DFT often gives a metal weak moments that the real one lacks, so this one's may not be real."]}, "run_times": {"this_property": ["r²SCAN relaxation in a fixed cell, 7 runs (12 atoms, 500 k-points, spin-polarised): from 3.3 min (5 steps) to 5.4 min (8 steps) on 16 vCPUs (Intel Xeon), summing to 30 min."]}}